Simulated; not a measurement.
{"formula": "C7H4FeN2O6", "space_group": "Pna2_1", "property": "relaxed structure and formation energy", "method": {"name": "r²SCAN+rVV10", "program": "dft", "known_error": "On molecular and organic crystals with hydrogen in our tests, none with a Hubbard U, it put 14 formation energies 0.1 eV per atom below their measured enthalpies, and made volumes 5% too small, on average. Its competing phases and elements may have used any of our builds. Put on one zero, their energies agreed within 0.13 meV per atom in nine of ten, but about one magnetic run in fifty ended in another state."}, "notes": ["The hull is built from a list of measured and predicted phases of these elements, in the same method. Most of those were relaxed by a learned potential and then loosely by DFT, which in a few left the potential's cell as it was.", "In our tests the cohesive energies of 22 transition metals missed by 0.4 eV per atom on average, and a compound carries its elements' errors in proportion.", "The formation energy leaves out zero-point energy, which matters with so much hydrogen.", "An organic compound can lie far above the hull and still keep, since its bonds change only over high barriers.", "The groups are judged by their atoms' distances, and leave out bonds to metals.", "A label such as C1 counts that element's sites, in the structure's order.", "The formation energy is relative to ferromagnetic bcc Fe, graphite, O₂ molecules, N₂ molecules and H₂ molecules.", "Our list of phases has no other structure of this formula, so none was compared.", "Without a U, the gap in r²SCAN+rVV10 of a compound with moments on an open d shell can be several times too narrow.", "r²SCAN+rVV10 can choose the wrong magnetic order, or give one to a crystal that really has none."], "values": {"formation_energy_eV_per_atom": -0.629, "energy_above_hull_meV_per_atom": 198, "cohesive_energy_eV_per_atom": 5.37, "band_gap_eV": 0.88, "gap_is_direct": true, "least_direct_gap_eV": 0.88, "density_g_per_cm3": 2.04, "volume_Å3_per_atom": 10.92, "magnetic_order": "antiferromagnetic", "kind_of_order_is_decided_in_this_method": true, "net_moment_μB_per_formula_unit": 0.0, "covalent_groups_of_non_metals_per_formula_unit": {"C5H4N2O2": 1, "C2O4": 1}, "dimensions_of_bonding": 1, "is_polar": true, "nearest_neighbours_Å": {"O–H": 1.0, "C–H": 1.08, "C–O": 1.24, "C–N": 1.33, "Fe–O": 2.03}, "neighbours": {"Fe": "5 O at 2.03 to 2.14 Å and 1 N at 2.05 Å [FeO₅N octahedron, angles 78 to 101°]", "C1": "1 H at 1.08 Å and 2 C at 1.38 and 1.40 Å (C–C–C 118°)", "C2 and C3": "1 H at 1.08 Å, 1 N at 1.33 to 1.35 Å and 1 C at 1.38 to 1.40 Å (N–C–C 121°)", "C4, C5 and C7": "2 O at 1.24 to 1.30 Å (120 to 127° apart) and 1 C at 1.47 to 1.54 Å", "C6": "2 N at 1.33 and 1.35 Å and 1 C at 1.47 Å", "O1, O2, O4, O5 and O6": "1 C at 1.24 to 1.26 Å and 1 Fe at 2.03 to 2.14 Å (C–O–Fe 111 to 115°)", "O3": "1 H at 1.00 Å and 1 C at 1.30 Å", "N1": "2 C at 1.35 Å (116° apart) and 1 Fe at 2.05 Å", "N2": "2 C at 1.33 Å (117° apart)", "H1, H2 and H3": "1 C at 1.08 Å", "H4": "1 O at 1.00 Å, facing 1 O at 1.69 Å (O–H···O 159°)"}, "lowest_mixture_of_other_formulas": [{"formula": "C3H3O3N3", "space_group": "C2/c", "share_of_atoms": 0.3, "formation_energy_eV_per_atom": -0.711, "structure_is_from": "the Materials Project"}, {"formula": "NH4HCO3", "space_group": "Pccn", "share_of_atoms": 0.25, "formation_energy_eV_per_atom": -0.965, "structure_is_from": "the Materials Project"}, {"formula": "C", "share_of_atoms": 0.212}, {"formula": "Fe2O3", "space_group": "R-3c", "share_of_atoms": 0.125, "formation_energy_eV_per_atom": -1.735, "structure_is_from": "the Materials Project"}, {"formula": "CO2", "space_group": "Pa-3", "share_of_atoms": 0.113, "formation_energy_eV_per_atom": -1.384, "structure_is_from": "the Materials Project"}], "energy_above_that_mixture_meV_per_atom": 198}, "structure": {"cell": {"a": 8.958, "b": 8.493, "c": 11.486}, "sites": [["Fe", "4a", 0.109, 0.0718, 0.0016], ["C", "4a", 0.014, 0.6487, 0.2017], ["C", "4a", 0.0067, 0.8017, 0.1622], ["C", "4a", 0.106, 0.5435, 0.142], ["C", "4a", 0.1307, 0.7392, 0.5656], ["C", "4a", 0.1792, 0.8086, 0.4473], ["C", "4a", 0.1679, 0.7364, 0.015], ["C", "4a", 0.2514, 0.2945, 0.4119], ["O", "4a", -0.0199, 0.1963, 0.1136], ["O", "4a", 0.0923, 0.9092, 0.4029], ["O", "4a", 0.1638, 0.2032, 0.3519], ["O", "4a", 0.204, 0.6259, 0.6044], ["O", "4a", 0.2007, 0.2602, 0.9055], ["O", "4a", 0.267, 0.4347, 0.3839], ["N", "4a", 0.0845, 0.8485, 0.0678], ["N", "4a", 0.1822, 0.5875, 0.0479], ["H", "4a", 0.0605, 0.1095, 0.7051], ["H", "4a", 0.0501, 0.3871, 0.7769], ["H", "4a", 0.117, 0.4222, 0.1701], ["H", "4a", 0.1596, 0.0921, 0.3795]], "relaxed_in": "r²SCAN+rVV10", "before_relaxation": {"source": "a measured one from the Crystallography Open Database", "space_group": "Pna2_1", "cell": {"a": 9.052, "b": 9.158, "c": 11.329}, "sites": [["Fe", "4a", 0.1357, 0.0817, 0], ["C", "4a", 0.0066, 0.6789, 0.1949], ["C", "4a", 0.0149, 0.8232, 0.16], ["C", "4a", 0.0923, 0.5832, 0.1334], ["C", "4a", 0.1034, 0.7351, 0.5713], ["C", "4a", 0.1539, 0.8094, 0.4563], ["C", "4a", 0.1749, 0.7591, 0.015], ["C", "4a", 0.2399, 0.3114, 0.4091], ["O", "4a", 0.0098, 0.2138, 0.1202], ["O", "4a", 0.0702, 0.9076, 0.4156], ["O", "4a", 0.1594, 0.2122, 0.3535], ["O", "4a", 0.1781, 0.6304, 0.6076], ["O", "4a", 0.2269, 0.2671, 0.9119], ["O", "4a", 0.248, 0.4414, 0.3789], ["N", "4a", 0.0989, 0.8651, 0.0713], ["N", "4a", 0.1764, 0.6194, 0.0427], ["H", "4a", 0.0405, 0.1072, 0.7002], ["H", "4a", 0.0539, 0.3511, 0.7567], ["H", "4a", 0.0916, 0.4859, 0.1568], ["H", "4a", 0.1544, 0.1254, 0.3796]]}}, "measured": ["Measured at an unlisted temperature: a = 9.052 Å, b = 9.158 Å and c = 11.329 Å (Zhao and Liu, Acta Crystallographica E, 2010; COD 2227902). The relaxed volume is 7.0% smaller. In the measured cell, the relaxed fractional coordinates put the farthest atom 0.64 Å from its measured place."], "notes_on_the_results": {"notes": ["DFT reaches this structure both by itself and after a learned potential has taken the relaxation's first steps. No distortion of lower symmetry was looked for, except any that an order of spins or orbitals brings, so the crystal may be unstable against one.", "Its volume ends 7% smaller and its cell's b ends 7% shorter than in the measured structure from which it began. The calculation leaves out thermal and zero-point expansion.", "The strongest bonds, judged by their lengths, form chains, and the shortest contact between those is O–H at 1.69 Å. Between atoms other than H it is O–O at 2.64 Å.", "The band gap is direct, at the zone-boundary point k = (0.5, 0, 0). Here k is in the reciprocal axes of the conventional cell."]}, "run_times": {"relaxation_and_ground_state": ["The learned potential PET-OMat, first guess at the structure, which DFT may not use (80 atoms): 37 s on 4 vCPUs (AMD EPYC).", "r²SCAN+rVV10 single point, 22 runs: from 15 s (80 atoms, 3×3×3 k-mesh, light settings) to 96 s (80 atoms, 64 k-points, spin-polarised) on 16 vCPUs, summing to 16 min.", "r²SCAN+rVV10 relaxation, 11 runs (80 atoms): from 27 s (24 k-points, 2 steps) to 3.5 min (24 k-points, spin-polarised, 14 steps) on 16 vCPUs (AMD EPYC), summing to 17 min.", "r²SCAN+rVV10 single point with band energies, 2 runs (80 atoms, 54 k-points, spin-polarised): 2.7 min (bands at 49 k-points) and 4.0 min (bands at 75 k-points) on 16 vCPUs (AMD EPYC).", "Together these used 10 vCPU-hours."]}}